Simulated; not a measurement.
{"material": "amorphous Hf₀.₈Pr₀.₂O₁.₆₃N₀.₁₈ on AlGaAs₂", "family": "amorphous insulators on silicon, germanium and other cubic channels", "design": {"channel": "AlGaAs2", "host": "Hf", "guest": "Pr", "share": 0.2, "nitrogen": 0.1}, "what": "one periodic stack of amorphous Hf₀.₈Pr₀.₂O₁.₆₃N₀.₁₈ and AlGaAs₂(001), with two interfaces", "formula": "Al24Ga24Hf36Pr9As40N9O84", "method": "A stack is periodic, with two abrupt interfaces on AlGaAs₂(001), and has no native oxide, interlayer, hydrogen or fixed charge. Both of the channel's faces end in Al and Ga. The insulator has just enough extra anions to take the electrons of the faces' cut bonds. The channel is an unstrained, ordered cell of eight atoms, and not a random alloy. The insulator was melted and quenched between the faces by the learned potential PET-MAD, with every mass set to 25 u, under restraints that keep the channel whole, its back bonds free of anions, the anions apart and the film unpolarised. Then r²SCAN relaxed it for up to about eight steps at one k-point, with the channel's inner planes held, and lined up the two sides by the potentials at their atoms. The insulator's edges are medians over 6 cells of the glass alone, which PET-MAD quenched and r²SCAN relaxed. They are from PBE0 with 1/ε∞ of exact exchange, in one snapshot of PET-MAD's zero-point and 300 K vibrations. The channel's edges are HSE06's at r²SCAN's lattice, with the valence edge raised as spin–orbit coupling raises r²SCAN's. The code is our DFT code, but for the channel's lattice and spin–orbit shift and the glass's ε∞, which are VASP's.", "check_against_measurements": {"summary": "This method failed its check, against internal photoemission from one group on 12 channels and photoemission from seven groups on silicon. Between channels, a change in the insulator's conduction edge over the channel's valence edge was 0.68 eV off (root mean square), where 0.5 was allowed and predicting no change gives 0.70. A change of insulator was 0.69 eV off for electrons, against 0.64, and 0.87 for holes, against 0.92. Without silica, both were about twice as far off as predicting no change. Against internal photoemission, the conduction edges of insulators other than silica lay 0.5 eV too low on silicon, on average, and 0.5 eV too high on germanium. Barriers for holes were 0.7 eV too high on average, and Al₂O₃'s and HfO₂'s on silicon 0.9 to 2.3 eV too high. Nine of the alloy channels weren't compared, SiGe among them. The channel's gap, which the barrier for electrons subtracts, is unchecked, as are the density, the permittivity and the bonds.", "properties": {}}, "known_limit": "Where our DFT code holds a lanthanide's 4f shell in the core, it uses pslibrary's PAW files with an added f projector. That projector was set by agreement with VASP, so a repeat in VASP isn't wholly independent.", "caveats": ["The potential feels no long-range field, and it sets where the ions near the interface end up, and so the interface's dipole. Melting eight pairs again in r²SCAN moved their mean barriers by up to 0.7 eV, and the standard errors leave that out.", "A stack has a gap if r²SCAN gives it over 0.3 eV at its one k-point. The others are averaged in, and the mean is unsound if they are the majority.", "The learned potential treated Pr as La. DFT has Pr with its 4f shell in the core, so the edges leave out any 4f levels.", "By our own rule, a cell is partly crystallised if its cations' strongest Bragg peak is over half a perfect crystal's. Glassy ones have 0.15 to 0.4 of it, and some lie between.", "The hybrid's gaps of these glasses can miss those of real films by about 2 eV either way. Silica's is 9.9 eV against a measured 8.9 (Afanas'ev and Stesmans, 2000)."], "this_stack": {"electron_barrier_ev": 1.322, "hole_barrier_ev": 2.136, "r2scan_gap_at_one_k_point_ev": 1.895}, "mean_of_all_stacks": {"electron_barrier_ev": 1.237, "hole_barrier_ev": 2.22, "percent_with_a_gap": 100.0}, "partly_crystallised": false, "strongest_bragg_peak_of_the_cations": 0.288, "mean_atom_of_the_channel_faces": {"bonds_to_insulator_anions": 2.0, "bonds_to_insulator_cations": 0.0, "bonds_along_the_face": 0.0, "share_with_under_four_bonds": 0.062}, "largest_force_left_ev_angstrom": 0.073, "quench_ps": 13.8, "structure_from_learned_potential": {"lattice_angstrom": [[11.347, 0.0, 0.0], [0.0, 11.347, 0.0], [0.0, 0.0, 30.725]], "sites_fractional": [["Al", 0.0414, 0.0256, 0.4651], ["Ga", 0.2428, 0.2413, 0.4638], ["Al", 0.9987, 0.5131, 0.4635], ["Ga", 0.2243, 0.7041, 0.4652], ["Al", 0.5013, 0.995, 0.4626], ["Ga", 0.7645, 0.249, 0.4553], ["Al", 0.5492, 0.5153, 0.4768], ["Ga", 0.7329, 0.729, 0.4643], ["As", 0.118, 0.3726, 0.4184], ["As", 0.3746, 0.1222, 0.4173], ["As", 0.129, 0.8691, 0.4204], ["As", 0.3817, 0.6097, 0.421], ["As", 0.6268, 0.3784, 0.4175], ["As", 0.8801, 0.1069, 0.4143], ["As", 0.6163, 0.8619, 0.4165], ["As", 0.8752, 0.6306, 0.4157], ["Al", 0.0002, 0.2485, 0.3696], ["Ga", 0.2498, 0.9964, 0.3707], ["Al", 0.001, 0.7546, 0.3703], ["Ga", 0.2503, 0.4982, 0.3721], ["Al", 0.4992, 0.2501, 0.3706], ["Ga", 0.7429, 0.9901, 0.369], ["Al", 0.4886, 0.7398, 0.3705], ["Ga", 0.7516, 0.5013, 0.3695], ["As", 0.1246, 0.125, 0.3232], ["As", 0.3754, 0.375, 0.3232], ["As", 0.1246, 0.625, 0.3232], ["As", 0.3754, 0.875, 0.3232], ["As", 0.6246, 0.125, 0.3232], ["As", 0.8754, 0.375, 0.3232], ["As", 0.6246, 0.625, 0.3232], ["As", 0.8754, 0.875, 0.3232], ["Al", 0.0, 0.0, 0.277], ["Ga", 0.25, 0.25, 0.277], ["Al", 0.0, 0.5, 0.277], ["Ga", 0.25, 0.75, 0.277], ["Al", 0.5, 0.0, 0.277], ["Ga", 0.75, 0.25, 0.277], ["Al", 0.5, 0.5, 0.277], ["Ga", 0.75, 0.75, 0.277], ["As", 0.1246, 0.375, 0.2308], ["As", 0.3754, 0.125, 0.2308], ["As", 0.1246, 0.875, 0.2308], ["As", 0.3754, 0.625, 0.2308], ["As", 0.6246, 0.375, 0.2308], ["As", 0.8754, 0.125, 0.2308], ["As", 0.6246, 0.875, 0.2308], ["As", 0.8754, 0.625, 0.2308], ["Al", 0.0, 0.25, 0.1847], ["Ga", 0.25, 0.0, 0.1847], ["Al", 0.0, 0.75, 0.1847], ["Ga", 0.25, 0.5, 0.1847], ["Al", 0.5, 0.25, 0.1847], ["Ga", 0.75, 0.0, 0.1847], ["Al", 0.5, 0.75, 0.1847], ["Ga", 0.75, 0.5, 0.1847], ["As", 0.1246, 0.125, 0.1385], ["As", 0.3754, 0.375, 0.1385], ["As", 0.1246, 0.625, 0.1385], ["As", 0.3754, 0.875, 0.1385], ["As", 0.6246, 0.125, 0.1385], ["As", 0.8754, 0.375, 0.1385], ["As", 0.6246, 0.625, 0.1385], ["As", 0.8754, 0.875, 0.1385], ["Al", 0.003, 0.0014, 0.0916], ["Ga", 0.2512, 0.2519, 0.0884], ["Al", 0.0015, 0.4952, 0.0891], ["Ga", 0.2553, 0.7476, 0.0945], ["Al", 0.4918, 0.01, 0.0945], ["Ga", 0.749, 0.2558, 0.0912], ["Al", 0.4979, 0.4978, 0.0922], ["Ga", 0.7551, 0.7478, 0.0943], ["As", 0.129, 0.3733, 0.0385], ["As", 0.387, 0.1324, 0.041], ["As", 0.1461, 0.8823, 0.0495], ["As", 0.3795, 0.6281, 0.0469], ["As", 0.6182, 0.3781, 0.0425], ["As", 0.88, 0.1329, 0.0445], ["As", 0.6197, 0.8784, 0.0568], ["As", 0.8762, 0.6306, 0.0443], ["Al", 0.9975, 0.2499, 0.9895], ["Ga", 0.2995, 0.9705, 0.999], ["Al", 0.0404, 0.7387, 0.0077], ["Ga", 0.2404, 0.5319, 0.9975], ["Al", 0.5311, 0.2298, 0.9895], ["Ga", 0.7235, 0.0146, 0.0132], ["Al", 0.5037, 0.7669, 0.0058], ["Ga", 0.7081, 0.5445, 0.0022], ["O", 0.115, 0.5924, 0.4861], ["O", 0.4362, 0.4325, 0.6723], ["O", 0.2699, 0.0205, 0.9425], ["O", 0.7885, 0.8418, 0.5105], ["O", 0.9034, 0.0392, 0.689], ["O", 0.2186, 0.8805, 0.781], ["Hf", 0.3024, 0.0203, 0.6483], ["Hf", 0.8533, 0.7842, 0.8313], ["O", 0.4773, 0.4988, 0.7613], ["Hf", 0.3045, 0.5691, 0.7658], ["O", 0.4229, 0.1674, 0.6714], ["O", 0.8991, 0.6496, 0.9298], ["O", 0.7057, 0.8461, 0.8005], ["O", 0.4313, 0.9578, 0.5122], ["O", 0.3855, 0.2944, 0.8113], ["Pr", 0.1861, 0.2684, 0.8025], ["O", 0.0046, 0.8417, 0.9667], ["O", 0.408, 0.7165, 0.7577], ["O", 0.828, 0.126, 0.9193], ["O", 0.011, 0.2541, 0.6944], ["Hf", 0.5231, 0.8408, 0.6365], ["O", 0.045, 0.7683, 0.844], ["Pr", 0.3936, 0.8961, 0.896], ["Hf", 0.0879, 0.0974, 0.7112], ["O", 0.337, 0.291, 0.509], ["O", 0.7237, 0.3675, 0.5984], ["Hf", 0.4476, 0.2432, 0.8734], ["O", 0.0372, 0.4265, 0.808], ["O", 0.4608, 0.6334, 0.8909], ["O", 0.1192, 0.1472, 0.4879], ["O", 0.6616, 0.6823, 0.7391], ["N", 0.9446, 0.1527, 0.6001], ["O", 0.2133, 0.9205, 0.6019], ["O", 0.0628, 0.0849, 0.7758], ["O", 0.0902, 0.3178, 0.5628], ["O", 0.8993, 0.666, 0.6723], ["Hf", 0.0555, 0.2851, 0.6277], ["O", 0.6763, 0.4591, 0.7986], ["N", 0.7001, 0.5058, 0.9409], ["Hf", 0.549, 0.3369, 0.7876], ["Hf", 0.6681, 0.0318, 0.9148], ["N", 0.4411, 0.9768, 0.6051], ["Hf", 0.052, 0.7471, 0.9109], ["O", 0.9316, 0.3654, 0.9621], ["O", 0.5235, 0.5045, 0.5991], ["O", 0.8776, 0.4346, 0.7347], ["Hf", 0.9847, 0.1964, 0.5365], ["O", 0.6493, 0.9394, 0.6715], ["Hf", 0.3566, 0.586, 0.6293], ["O", 0.2871, 0.491, 0.5802], ["O", 0.2466, 0.4166, 0.7384], ["Hf", 0.5227, 0.4831, 0.923], ["O", 0.128, 0.642, 0.9772], ["Hf", 0.8671, 0.4746, 0.9208], ["N", 0.9643, 0.4425, 0.6305], ["Hf", 0.6135, 0.0153, 0.8045], ["O", 0.7187, 0.0377, 0.5692], ["Pr", 0.0585, 0.5043, 0.7002], ["O", 0.8949, 0.617, 0.8107], ["Hf", 0.302, 0.3012, 0.6889], ["O", 0.0929, 0.575, 0.889], ["O", 0.4707, 0.2807, 0.5926], ["O", 0.9204, 0.4693, 0.5107], ["Hf", 0.8191, 0.5342, 0.639], ["O", 0.6085, 0.867, 0.9079], ["O", 0.4756, 0.0442, 0.7598], ["O", 0.5049, 0.0813, 0.8953], ["O", 0.1673, 0.9517, 0.6874], ["O", 0.8461, 0.3749, 0.8678], ["Hf", 0.5719, 0.6408, 0.5609], ["O", 0.0572, 0.9547, 0.8923], ["Hf", 0.7577, 0.4349, 0.5385], ["Hf", 0.0945, 0.9476, 0.8164], ["O", 0.6469, 0.7889, 0.5923], ["O", 0.1917, 0.3919, 0.6535], ["O", 0.2411, 0.7757, 0.5174], ["Hf", 0.2809, 0.5946, 0.8928], ["O", 0.6791, 0.4677, 0.6762], ["O", 0.0287, 0.1755, 0.8606], ["Hf", 0.1691, 0.1134, 0.9018], ["O", 0.836, 0.2545, 0.7948], ["O", 0.2008, 0.6445, 0.6507], ["Pr", 0.7919, 0.8586, 0.7247], ["O", 0.8628, 0.8488, 0.8938], ["Hf", 0.4137, 0.4045, 0.5478], ["O", 0.9335, 0.8863, 0.7865], ["Hf", 0.8185, 0.0557, 0.628], ["O", 0.7396, 0.0506, 0.852], ["Pr", 0.8128, 0.2384, 0.7195], ["O", 0.4841, 0.6791, 0.6697], ["O", 0.6191, 0.689, 0.9796], ["O", 0.494, 0.3047, 0.9412], ["Pr", 0.0657, 0.8073, 0.6399], ["O", 0.7202, 0.6801, 0.8661], ["O", 0.4435, 0.5609, 0.5176], ["Hf", 0.8591, 0.1977, 0.8562], ["N", 0.2678, 0.5569, 0.8282], ["Hf", 0.8516, 0.4407, 0.7976], ["O", 0.5874, 0.2596, 0.7314], ["O", 0.6221, 0.0782, 0.4848], ["O", 0.234, 0.1853, 0.7336], ["Hf", 0.584, 0.3442, 0.637], ["N", 0.418, 0.7278, 0.5901], ["O", 0.235, 0.0313, 0.849], ["O", 0.9554, 0.02, 0.5136], ["Hf", 0.7314, 0.7408, 0.9255], ["O", 0.6788, 0.1782, 0.6559], ["N", 0.8178, 0.2382, 0.5133], ["Hf", 0.0819, 0.5931, 0.8198], ["O", 0.7004, 0.0455, 0.7482], ["O", 0.3373, 0.5027, 0.9466], ["O", 0.6259, 0.1111, 0.9764], ["Hf", 0.8247, 0.7675, 0.5705], ["Hf", 0.3351, 0.8628, 0.5581], ["O", 0.1368, 0.6297, 0.758], ["O", 0.048, 0.13, 0.9569], ["O", 0.5224, 0.4061, 0.8669], ["Hf", 0.9375, 0.9901, 0.9383], ["Hf", 0.777, 0.0243, 0.51], ["O", 0.8692, 0.8878, 0.6167], ["Pr", 0.5726, 0.6717, 0.8136], ["O", 0.9911, 0.7144, 0.5775], ["N", 0.6628, 0.6146, 0.4994], ["O", 0.4163, 0.9264, 0.6917], ["Pr", 0.0866, 0.5347, 0.5617], ["O", 0.4108, 0.8605, 0.9773], ["O", 0.2738, 0.2489, 0.8869], ["N", 0.7647, 0.5938, 0.5792], ["O", 0.581, 0.193, 0.8255], ["Hf", 0.5638, 0.5685, 0.7095], ["O", 0.4779, 0.8853, 0.8176], ["O", 0.2335, 0.7589, 0.9044], ["O", 0.7731, 0.9291, 0.9626], ["Hf", 0.3783, 0.8893, 0.7595], ["Hf", 0.5574, 0.0821, 0.7018], ["O", 0.1951, 0.165, 0.6503], ["Pr", 0.5229, 0.1114, 0.5563], ["O", 0.5906, 0.3931, 0.518]]}, "structure_after_r2scan": {"lattice_angstrom": [[11.347, 0.0, 0.0], [0.0, 11.347, 0.0], [0.0, 0.0, 30.725]], "sites_fractional": [["Al", 0.0349, 0.0262, 0.4637], ["Ga", 0.2422, 0.2382, 0.4632], ["Al", 0.9982, 0.5121, 0.4636], ["Ga", 0.2217, 0.7009, 0.4652], ["Al", 0.4953, 0.9924, 0.4619], ["Ga", 0.763, 0.2503, 0.4537], ["Al", 0.5482, 0.5153, 0.4758], ["Ga", 0.7328, 0.7307, 0.4654], ["As", 0.1176, 0.3714, 0.4183], ["As", 0.3733, 0.1217, 0.4159], ["As", 0.128, 0.8687, 0.4204], ["As", 0.3792, 0.609, 0.4206], ["As", 0.6268, 0.3797, 0.4164], ["As", 0.8776, 0.1081, 0.4127], ["As", 0.6137, 0.8594, 0.4167], ["As", 0.875, 0.6324, 0.416], ["Al", 0.9995, 0.2482, 0.3694], ["Ga", 0.2479, 0.9949, 0.3705], ["Al", 0.0013, 0.7549, 0.3703], ["Ga", 0.2491, 0.4974, 0.3717], ["Al", 0.4994, 0.2496, 0.3704], ["Ga", 0.7406, 0.9881, 0.3693], ["Al", 0.4875, 0.7385, 0.3703], ["Ga", 0.7527, 0.5028, 0.3695], ["As", 0.1246, 0.125, 0.3232], ["As", 0.3754, 0.375, 0.3232], ["As", 0.1246, 0.625, 0.3232], ["As", 0.3754, 0.875, 0.3232], ["As", 0.6246, 0.125, 0.3232], ["As", 0.8754, 0.375, 0.3232], ["As", 0.6246, 0.625, 0.3232], ["As", 0.8754, 0.875, 0.3232], ["Al", 0.0, 0.0, 0.277], ["Ga", 0.25, 0.25, 0.277], ["Al", 0.0, 0.5, 0.277], ["Ga", 0.25, 0.75, 0.277], ["Al", 0.5, 0.0, 0.277], ["Ga", 0.75, 0.25, 0.277], ["Al", 0.5, 0.5, 0.277], ["Ga", 0.75, 0.75, 0.277], ["As", 0.1246, 0.375, 0.2308], ["As", 0.3754, 0.125, 0.2308], ["As", 0.1246, 0.875, 0.2308], ["As", 0.3754, 0.625, 0.2308], ["As", 0.6246, 0.375, 0.2308], ["As", 0.8754, 0.125, 0.2308], ["As", 0.6246, 0.875, 0.2308], ["As", 0.8754, 0.625, 0.2308], ["Al", 0.0, 0.25, 0.1847], ["Ga", 0.25, 0.0, 0.1847], ["Al", 0.0, 0.75, 0.1847], ["Ga", 0.25, 0.5, 0.1847], ["Al", 0.5, 0.25, 0.1847], ["Ga", 0.75, 0.0, 0.1847], ["Al", 0.5, 0.75, 0.1847], ["Ga", 0.75, 0.5, 0.1847], ["As", 0.1246, 0.125, 0.1385], ["As", 0.3754, 0.375, 0.1385], ["As", 0.1246, 0.625, 0.1385], ["As", 0.3754, 0.875, 0.1385], ["As", 0.6246, 0.125, 0.1385], ["As", 0.8754, 0.375, 0.1385], ["As", 0.6246, 0.625, 0.1385], ["As", 0.8754, 0.875, 0.1385], ["Al", 0.0022, 0.0016, 0.091], ["Ga", 0.2498, 0.2526, 0.0884], ["Al", 0.9996, 0.4962, 0.0884], ["Ga", 0.2537, 0.7491, 0.0942], ["Al", 0.4911, 0.0104, 0.0939], ["Ga", 0.748, 0.2557, 0.0911], ["Al", 0.4967, 0.4983, 0.0915], ["Ga", 0.7538, 0.7487, 0.0939], ["As", 0.127, 0.3734, 0.0376], ["As", 0.3835, 0.1322, 0.0401], ["As", 0.1437, 0.8822, 0.0481], ["As", 0.3763, 0.6285, 0.046], ["As", 0.6161, 0.3771, 0.0414], ["As", 0.8773, 0.132, 0.0435], ["As", 0.617, 0.8776, 0.0555], ["As", 0.8723, 0.6305, 0.0425], ["Al", 0.9931, 0.2509, 0.9889], ["Ga", 0.2961, 0.9701, 0.9973], ["Al", 0.0366, 0.7386, 0.006], ["Ga", 0.237, 0.5327, 0.9959], ["Al", 0.5258, 0.2307, 0.988], ["Ga", 0.7191, 0.0149, 0.0116], ["Al", 0.4995, 0.7673, 0.0043], ["Ga", 0.7028, 0.5436, 0.0001], ["O", 0.1157, 0.5878, 0.4861], ["O", 0.4273, 0.4344, 0.6701], ["O", 0.2656, 0.0211, 0.9408], ["O", 0.7799, 0.8477, 0.5112], ["O", 0.8919, 0.0483, 0.6898], ["O", 0.2058, 0.8827, 0.7776], ["Hf", 0.2885, 0.0191, 0.6478], ["Hf", 0.8447, 0.7855, 0.8303], ["O", 0.4689, 0.5011, 0.7603], ["Hf", 0.2951, 0.57, 0.7643], ["O", 0.4125, 0.1662, 0.671], ["O", 0.8925, 0.6517, 0.9274], ["O", 0.6961, 0.8479, 0.799], ["O", 0.4194, 0.9577, 0.5105], ["O", 0.3767, 0.2976, 0.8098], ["Pr", 0.1759, 0.2708, 0.8016], ["O", 0.0009, 0.8419, 0.965], ["O", 0.399, 0.7171, 0.7562], ["O", 0.823, 0.1266, 0.9176], ["O", 0.0004, 0.2611, 0.6928], ["Hf", 0.5111, 0.8425, 0.6362], ["O", 0.036, 0.7703, 0.8419], ["Pr", 0.3885, 0.8957, 0.8951], ["Hf", 0.0758, 0.1022, 0.7101], ["O", 0.3397, 0.2833, 0.5084], ["O", 0.7187, 0.3739, 0.597], ["Hf", 0.4384, 0.2426, 0.8717], ["O", 0.0297, 0.428, 0.8036], ["O", 0.4538, 0.6327, 0.887], ["O", 0.1157, 0.1469, 0.4858], ["O", 0.6535, 0.6884, 0.736], ["N", 0.9371, 0.1556, 0.598], ["O", 0.2015, 0.9192, 0.6012], ["O", 0.0535, 0.0881, 0.7749], ["O", 0.0848, 0.3207, 0.5615], ["O", 0.896, 0.6694, 0.6717], ["Hf", 0.0475, 0.2885, 0.6258], ["O", 0.6676, 0.4671, 0.798], ["N", 0.6937, 0.5045, 0.9389], ["Hf", 0.5407, 0.342, 0.7877], ["Hf", 0.661, 0.0328, 0.9135], ["N", 0.4288, 0.9778, 0.6043], ["Hf", 0.0467, 0.7492, 0.909], ["O", 0.9273, 0.3664, 0.9614], ["O", 0.5159, 0.5076, 0.5972], ["O", 0.8644, 0.4357, 0.7331], ["Hf", 0.9816, 0.1987, 0.5347], ["O", 0.6351, 0.9441, 0.6717], ["Hf", 0.347, 0.5842, 0.6277], ["O", 0.2829, 0.4916, 0.5772], ["O", 0.2371, 0.4183, 0.7366], ["Hf", 0.5162, 0.4824, 0.9208], ["O", 0.125, 0.6428, 0.975], ["Hf", 0.8622, 0.4757, 0.9203], ["N", 0.9593, 0.4484, 0.6278], ["Hf", 0.6037, 0.0162, 0.8041], ["O", 0.706, 0.046, 0.5707], ["Pr", 0.0489, 0.4975, 0.7004], ["O", 0.8865, 0.6182, 0.8094], ["Hf", 0.2939, 0.3028, 0.6875], ["O", 0.0864, 0.5768, 0.8867], ["O", 0.4694, 0.2829, 0.5909], ["O", 0.9171, 0.4707, 0.5104], ["Hf", 0.8138, 0.5387, 0.6385], ["O", 0.6011, 0.8683, 0.9068], ["O", 0.4677, 0.0418, 0.7582], ["O", 0.4982, 0.0811, 0.8933], ["O", 0.1483, 0.9551, 0.6857], ["O", 0.8436, 0.3777, 0.8671], ["Hf", 0.5645, 0.6442, 0.5605], ["O", 0.0475, 0.9575, 0.8905], ["Hf", 0.7532, 0.4441, 0.537], ["Hf", 0.0851, 0.9495, 0.8147], ["O", 0.6374, 0.7937, 0.5924], ["O", 0.1847, 0.3938, 0.6518], ["O", 0.2334, 0.7752, 0.5167], ["Hf", 0.274, 0.5956, 0.891], ["O", 0.67, 0.475, 0.6743], ["O", 0.0245, 0.1787, 0.8578], ["Hf", 0.1628, 0.1118, 0.9002], ["O", 0.8236, 0.2574, 0.7949], ["O", 0.1861, 0.6424, 0.644], ["Pr", 0.7805, 0.8644, 0.725], ["O", 0.8552, 0.8527, 0.8921], ["Hf", 0.4113, 0.4049, 0.546], ["O", 0.9233, 0.8876, 0.7845], ["Hf", 0.8111, 0.062, 0.6279], ["O", 0.7305, 0.0549, 0.8506], ["Pr", 0.803, 0.2357, 0.7204], ["O", 0.4724, 0.679, 0.6683], ["O", 0.6141, 0.689, 0.9779], ["O", 0.4877, 0.3045, 0.9394], ["Pr", 0.0548, 0.8047, 0.6401], ["O", 0.7121, 0.6843, 0.8647], ["O", 0.4409, 0.5623, 0.5153], ["Hf", 0.8545, 0.2006, 0.8558], ["N", 0.2587, 0.5582, 0.8264], ["Hf", 0.8421, 0.4429, 0.7962], ["O", 0.5795, 0.2638, 0.7313], ["O", 0.6151, 0.0747, 0.4848], ["O", 0.2226, 0.1888, 0.7324], ["Hf", 0.581, 0.3489, 0.6354], ["N", 0.4097, 0.7283, 0.5889], ["O", 0.229, 0.0261, 0.848], ["O", 0.9492, 0.022, 0.512], ["Hf", 0.7255, 0.7434, 0.9244], ["O", 0.674, 0.1845, 0.6564], ["N", 0.8142, 0.237, 0.5115], ["Hf", 0.0733, 0.5945, 0.8178], ["O", 0.6921, 0.0502, 0.7484], ["O", 0.333, 0.5037, 0.9447], ["O", 0.6213, 0.1124, 0.9749], ["Hf", 0.8166, 0.7752, 0.5711], ["Hf", 0.3244, 0.8634, 0.5579], ["O", 0.1281, 0.6304, 0.7559], ["O", 0.0427, 0.1326, 0.9551], ["O", 0.5165, 0.4044, 0.8649], ["Hf", 0.9315, 0.9911, 0.9378], ["Hf", 0.7693, 0.0343, 0.5121], ["O", 0.8612, 0.8939, 0.6179], ["Pr", 0.5641, 0.6754, 0.8119], ["O", 0.9819, 0.7196, 0.5758], ["N", 0.6645, 0.6104, 0.4987], ["O", 0.3969, 0.9215, 0.6906], ["Pr", 0.0827, 0.54, 0.5638], ["O", 0.4062, 0.8597, 0.9753], ["O", 0.2641, 0.2482, 0.8839], ["N", 0.7557, 0.6007, 0.5791], ["O", 0.5691, 0.1931, 0.8236], ["Hf", 0.5544, 0.5721, 0.7085], ["O", 0.4674, 0.8837, 0.8172], ["O", 0.2276, 0.7611, 0.9008], ["O", 0.7675, 0.9288, 0.9612], ["Hf", 0.3674, 0.8889, 0.7586], ["Hf", 0.549, 0.0882, 0.7016], ["O", 0.1852, 0.1671, 0.6491], ["Pr", 0.5087, 0.1103, 0.5549], ["O", 0.5869, 0.3943, 0.5162]]}, "definitions": "The barrier for holes is the channel's valence edge less the insulator's, and that for electrons is the insulator's conduction edge less the channel's. By our own rule, the glass's valence edge passes over one filled level for every 20 anions, which in oxides usually puts it 0.2 to 0.7 eV under the highest, and with nitrogen can put it further. Its conduction edge passes over up to as many empty levels that are spread over fewer than ten atoms.", "run_times": ["r²SCAN and HSE06 on the channel's crystal in our DFT code (8 atoms): 41 s on 16 vCPUs (AMD EPYC).", "melt, quench and vibrations of the glass with PET-MAD, 6 runs (98 atoms): 1,016 to 1,277 s each on 4 vCPUs (Intel Xeon).", "r²SCAN relaxation of the glass in our DFT code, 6 runs (98 atoms): 283 to 910 s each on 16 vCPUs (AMD EPYC, Intel Xeon).", "levels of the glass in our DFT code, once with HSE06 and twice with dielectric-dependent PBE0, 6 runs (98 atoms): 601 to 1,090 s each on 16 vCPUs (Intel Xeon).", "melt and quench of the insulator on the channel with PET-MAD, 10 runs (226 atoms): 621 to 1,468 s each on 16 vCPUs (AMD EPYC, Intel Xeon).", "r²SCAN relaxation of the stack in our DFT code, 10 runs (226 atoms): 269 to 1,190 s each on 16 vCPUs (AMD EPYC, Intel Xeon)."]}